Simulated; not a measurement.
{"film": "amorphous In–Zn oxide (In:Zn = 1:3)", "defect": "one added H", "method": "Plane-wave PAW DFT in VASP 6.6.1, with the potentials In_d, Ga_d_GW, Zn, O and H, at 450 eV, in a periodic amorphous cell of about 72 metal atoms, made self-consistent at the one k-point (¼, ¼, ¼). Each run begins with a rough one in PBEsol, which in a charged cell gives a BRMIX warning, as it starts from neutral atoms. Every run is a single point at a structure that r²SCAN relaxed in our DFT code, in a cell that a learned potential had quenched. A defect's structure is a minimum from a search about one site. It needn't be the lowest there, nor its charge the stable one. The cell has one defect for about 100 O, and a uniform background cancels any charge. Its O are matched to the perfect film's by the least movement, which also names any vacant site, and a distance from the defect is from the nearest of that site and its H. r²SCAN and LAK are meta-GGAs, and HSE06 is a screened hybrid. A shift is a core electron's binding energy, as XPS sees it, less its element's mean in the perfect cell. An initial-state shift has no hole, and is that of the depth of r²SCAN's 1s level, for the metals too. A shift with the hole comes from the cost in total energy of taking an electron from one atom's O 1s, In 3d, Ga 2p or Zn 2p shell and out of the cell, while the valence electrons relax, without spin, and the atoms and the other core electrons are held. That cost less the 1s level's depth is set against its mean over eight O, or two atoms of that metal, drawn at random from the perfect cell, and the difference is added to the initial-state shift. A defect's cell is aligned with the perfect one on the levels of the half of the atoms that lie furthest from the defect. The atoms described are any hydroxyl's O, the nearest metal to any H on metal and, where electrons are trapped, the nearby metal or pair of metals whose spheres gain most s electrons in r²SCAN. Beside an H, those must also match the metals that hold the electrons in our DFT code. If that leaves no O or no metal, the most changed one is added, which is that within 4 Å whose 1s level the defect moves most, up or down. In, Ga and Zn count as bonded to O within 2.65, 2.35 and 2.5 Å, and to H within 2.45, 2.2 and 2.25, and H to O within 1.3.", "film's_making": "The film is modelled by 7 cubic, periodic and stoichiometric cells of 153 atoms, with no surface and no hydrogen of their own. A learned potential cooled each from a melt, at 30 K/ps from 1,900 to 700 K, at no pressure. Most compositions were cooled more slowly, but those like this one then tend to crystallise. 3 more of this film's cells were dropped for beginning to crystallise. r²SCAN relaxed the cells to zero pressure, though a cube keeps a shear stress of about 1 GPa, and aged them: it put a vacancy (neutral, and +2) or a proton at each O, or a hydride beside each metal atom, relaxed, undid that and relaxed again, and kept any form that was over 0.04 eV lower with no O–O or metal–metal bond. A wider search can still find lower ones. A sputtered or ALD film isn't made so, and its structure may differ.", "known_errors": "An initial-state shift can have the wrong sign beside a defect: in our first 450 or so defects, r²SCAN's hole added 0.4 to 1.0 eV at a hydroxyl, and took 0.3 to 1.0 eV from a metal with trapped electrons, 0.2 ± 0.1 from a hydride's metal and 0.1 ± 0.2 from an O beside a vacancy. Beside a charged defect that was alone, with no free carriers, the shifts would be roughly 0.2 eV higher for each positive charge and lower for each negative one, which can be 100% of them, and that isn't added. The few drawn atoms leave the zero of the shifts with a hole unsure by about 0.04 eV, or 8% of a shift of 0.5 eV. In five defects' cells, a cutoff of 600 eV or four k-points moved r²SCAN's shifts by at most 0.01 eV, or 2% of their mean size. Between gases, such shifts were within about 5% of those of PySCF with all electrons, though each metal had only two or three gases. No larger cell was tried, and no second code has repeated a film.", "lab_check": "Against hydroxyls' measured O 1s shifts in eight crystalline hydroxides and oxyhydroxides, r²SCAN's were 14% (0.16 eV) off on average, mostly too small, which passes our bar of 25%. LAK's and HSE06's were 12% off. In amorphous InGaZnO₄, ZnGa₂O₄ and ZnAl₂O₄, seven separations of O 1s from a metal's line, less the same in that metal's own oxide, were 92% (0.23 eV) off in r²SCAN, which misses that bar, though the sources themselves scatter by 0.1 to 0.3 eV. The shifts of metal–metal bonds in GaSe and InSe had the right sign and were 33% too small, but are too few for a test. No shift at a vacancy or a hydride was checked.", "series": "XPS shifts: added H atoms in amorphous In–Zn oxide (In:Zn = 1:3)", "cell": {"name": "cell 7, site 129", "atoms_with_no_defect": "In18 Zn54 O81", "side_Å": 12.42, "film's_density_g/cm³": 6.03}, "charge": "−1", "hydrogen_is": "a hydroxyl", "atoms_within_4_Å_of_the_defect_or_described_below,_by_their_numbers_in_this_cell,_xyz_in_Å": "H 153: 0.00 0.00 0.00; O 145: -0.93 0.11 0.35; O 104: 1.54 -0.06 -0.42; Zn 70: 1.31 -1.17 1.38; Zn 32: -1.07 2.10 0.20; Zn 23: 0.90 0.46 -2.28; Zn 47: -2.11 -1.13 -0.74; O 142: -0.31 1.89 -1.63; Zn 71: -1.46 -0.49 2.15; Zn 36: 2.05 1.73 0.41; O 94: -0.85 -2.25 -1.63; O 79: 2.24 0.46 2.10; O 129: 0.45 3.04 0.97; O 150: 0.08 -1.50 2.87; O 149: 1.70 -2.73 0.35; Zn 45: 2.92 -1.49 -0.65; Zn 31: -1.78 1.27 -2.75; O 120: -0.79 1.27 3.18; Zn 21: 0.11 -3.47 -0.60; O 125: -2.95 -1.81 0.81; O 133: -3.17 0.13 -1.89; O 76: -0.54 0.05 -3.71; O 116: -2.96 2.39 0.55; Zn 33: 2.61 -1.00 -3.34", "about_this_form": ["In r²SCAN this form's highest filled level lies over the conduction edge or within 0.3 eV of it, so in a larger cell the band may take its electrons.", "Its H is bonded as at charge +1, and metals nearby trap the two further electrons. Except in Ga-rich films with no In, such forms nearly always lie over their site's form at +1 in HSE06, even with the Fermi level at the conduction edge."], "atoms": [{"line": "O 1s of atom 145", "is": "a hydroxyl's O", "neighbours_(and_how_many_O_each_metal_has)": "Zn at 1.97 Å (5 O), Zn at 2.00 Å (4 O), Zn at 2.02 Å (4 O); H at 1.000 Å", "from_the_defect_Å": 1.0, "in_the_perfect_film": "Zn at 2.00 Å (4 O), Zn at 2.02 Å (4 O), Zn at 2.05 Å (4 O), Zn at 2.09 Å (4 O), Zn at 2.19 Å (5 O)", "moved_from_there_Å": 0.43, "initial-state_shift_in_r²SCAN_eV": 0.36, "of_which_the_change_from_the_perfect_film_eV": 0.42, "shift_with_the_hole_eV": {"r²SCAN": 1.07, "LAK": 1.15, "HSE06": 1.03}}, {"line": "Zn 2p of atom 23", "is": "a metal with a share of the trapped electrons", "neighbours": "O at 1.98, 2.03 and 2.08 Å; nearest metal Zn at 2.49 Å", "from_the_defect_Å": 2.49, "in_the_perfect_film": "O at 1.94, 1.95, 2.13, 2.19 and 2.44 Å; nearest metal Zn at 2.77 Å", "moved_from_there_Å": 1.02, "s_electrons_gained_in_r²SCAN": 0.08, "initial-state_shift_in_r²SCAN_eV": 0.88, "of_which_the_change_from_the_perfect_film_eV": 0.52, "shift_with_the_hole_eV": {"r²SCAN": 0.24, "LAK": 0.15, "HSE06": 0.18}}, {"line": "Zn 2p of atom 33", "is": "a metal with a share of the trapped electrons", "neighbours": "O at 1.90, 2.01 and 2.10 Å; nearest metal Zn at 2.49 Å", "from_the_defect_Å": 4.36, "in_the_perfect_film": "O at 1.91, 1.95, 1.97 and 1.97 Å; nearest metal Zn at 2.74 Å", "moved_from_there_Å": 0.37, "s_electrons_gained_in_r²SCAN": 0.07, "initial-state_shift_in_r²SCAN_eV": 0.67, "of_which_the_change_from_the_perfect_film_eV": 0.95, "shift_with_the_hole_eV": {"r²SCAN": -0.08, "LAK": -0.22, "HSE06": -0.16}}], "other_atoms_within_4_Å": {"columns": "the atom (and its neighbours), its distance from the defect in Å, its initial-state shift in r²SCAN, and the change in that from the perfect film, in eV", "rows": ["O 104 (Zn4) 1.59 -0.27 -0.87", "Zn 70 (4 O) 2.24 0.41 0.22", "Zn 32 (4 O) 2.36 -0.09 0.29", "Zn 47 (4 O) 2.50 -0.38 -0.50", "O 142 (Zn4) 2.52 -0.37 0.00", "Zn 71 (5 O, was 4 O) 2.64 -0.49 -0.31", "Zn 36 (5 O, was 4 O) 2.71 -0.12 -0.36", "O 94 (InZn2, was InZn3) 2.91 -0.25 -0.70", "O 79 (In2Zn3, was InZn3) 3.10 -0.27 -0.47", "O 129 (InZn3) 3.22 0.04 0.27", "O 150 (InZn3, was Zn4) 3.24 0.03 -0.29", "O 149 (InZn3) 3.24 -0.11 -0.23", "Zn 45 (4 O) 3.35 0.03 0.05", "Zn 31 (4 O) 3.52 0.12 0.19", "O 120 (InZn3, was InZn2) 3.52 -0.74 -0.14", "Zn 21 (4 O) 3.52 0.21 -0.32", "O 125 (Zn4) 3.56 -1.07 -0.48", "O 133 (InZn3) 3.69 0.49 -0.01", "O 76 (InZn3) 3.75 0.24 0.49", "O 116 (In2Zn2) 3.84 0.31 0.07"]}, "initial-state_shifts_in_r²SCAN_of_the_cell's_80_O_other_than_a_hydroxyl's": {"mean_change_from_the_perfect_film_of_the_12_within_4_Å_eV": -0.2, "greatest_eV": {"here": 0.49, "at_the_same_sites_in_the_perfect_film": 0.6}, "number_over_+0.8_eV": {"here": 0, "at_the_same_sites_in_the_perfect_film": 0}}, "rough_addition_to_the_shifts_beside_the_defect_if_it_were_alone,_with_no_background_or_free_carriers,_as_a_point_charge_in_the_film's_calculated_static_permittivity_eV": -0.21, "mean_seconds_for_one_hole_on_16_vCPUs,_with_the_last_two_starting_from_r²SCAN's_orbitals": {"the start in PBEsol": 187, "r²SCAN": 330, "LAK": 526, "HSE06": 1953}, "run_times": ["r²SCAN ground state, with core levels and field gradients, in VASP, 2 runs (153 to 154 atoms): 355 to 411 s each on 16 vCPUs (Intel Xeon).", "single points with a core hole in r²SCAN, then LAK, then HSE06, in VASP, 3 runs (154 atoms): 2,707 to 3,336 s each on 16 vCPUs (AMD EPYC).", "LAK ground state, with core levels and field gradients, in VASP (154 atoms): 459 s on 16 vCPUs (Intel Xeon).", "HSE06 ground state, with core levels and field gradients, in VASP (154 atoms): 1,951 s on 16 vCPUs (Intel Xeon)."]}